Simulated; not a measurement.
{"formula": "TlGaTe2", "space_group": "I4/mcm", "property": "relaxed structure and ground state", "method": {"name": "r²SCAN+D4", "program": "dft", "in_general": "The crystal is relaxed with density functional theory in a plane-wave PAW code, using r²SCAN+D4, with spin. That is r²SCAN, a meta-GGA functional, with the D4 correction for dispersion forces. DFT starts from a learned potential's guess (PET-MAD or PET-OMat) where that lies near the starting structure, and from the starting structure too where the guess goes far. A few collinear magnetic orders are tried wherever a moment survives, and the relaxation keeps the starting symmetry unless such an order lowers it. All this is at 0 K, for perfectly ordered crystals, without zero-point energy, spin–orbit coupling or a Hubbard U. D4 adds an attraction between pairs of atoms, whose strength goes by their elements, their numbers of neighbours and their estimated charges, and a term for triples. For many elements the pairs' strength can change abruptly with the number of neighbours, which put steps of up to 40 meV per atom in the energies of their measured crystals as we scaled the cells. Such steps turned up with Be, Na, Mg, K, Ca, Cr, Mn, Fe, Co, Ni, Rb, Sr, Tc, Ru, Pd, In, Sn, Cs, Ba, Eu, Re, Os, Tl and Pb, though seldom with some of them. Smaller ones, of up to about 7 meV per atom, also turned up with some of the other elements, most often Mo and W.", "caveats": ["Spin–orbit coupling, which is left out, may narrow or close this gap. In our tests on 202 insulators with thallium, pooled over methods from PBE and r²SCAN to hybrids and G₀W₀, it took 0.15 eV off the gap in the median, and up to 1.0."]}, "notes": ["The dispersion term of r²SCAN+D4 can change abruptly with an atom's number of neighbours. As we scaled measured crystals' cells, this put steps of up to 13 meV per atom in the energies of some with Tl. We didn't check this crystal or its elements' references for such a step. One could make its cell and energy wrong."], "structure": {"cell": {"a": 8.509, "c": 6.85}, "sites": [["Tl", "4a", 0, 0, 0.25], ["Ga", "4b", 0, 0.5, 0.25], ["Te", "8h", 0.168, 0.668, 0]], "relaxed_in": "r²SCAN+D4", "starting_structure": "a measured one from the Crystallography Open Database", "before_relaxation": {"space_group": "I4/mcm", "cell": {"a": 8.429, "c": 6.865}, "sites": [["Tl", "4a", 0, 0, 0.25], ["Ga", "4b", 0, 0.5, 0.25], ["Te", "8h", 0.17, 0.67, 0]]}}, "values": {"volume_Å3_per_atom": 31.0, "density_g_per_cm3": 7.09, "formation_energy_eV_per_atom": -0.449, "band_gap_eV": 0.77, "least_direct_gap_eV": 0.82, "magnetic_order": "none"}, "measured": ["Measured at an unlisted temperature: a = 8.429 Å and c = 6.865 Å (Müller et al., Zeitschrift für anorganische und allgemeine Chemie 398, 207, 1973; COD 1527851). The relaxed volume is 1.7% larger. In the measured cell, the relaxed fractional coordinates put every atom within 0.03 Å of its measured place."], "notes_on_the_results": {"notes": ["Relaxed TlGaTe₂: space group I4/mcm, 8 atoms in the primitive cell, 31.00 Å³ per atom, 7.09 g/cm³", "Neighbours: Tl has 2 Tl at 3.43 Å and 8 Te at 3.60 Å. Ga has 4 Te at 2.65 Å [GaTe₄ tetrahedron, angles 99 to 115°]. Te has 2 Ga at 2.65 Å (81° apart) and 4 Tl at 3.60 Å. The shortest Ga–Ga distance is 3.43 Å.", "Formation energy: −0.449 eV per atom, from hcp Tl (space group P6_3/mmc), α-Ga (space group Cmce) and trigonal Te (space group P3_121).", "Magnetism: no moments survive from a start with parallel spins.", "Band gap (r²SCAN+D4): 0.77 eV, indirect, from the zone-boundary point k = (1, 0, 0) to a point near k = (0.5, 0.5, 0.25). The least direct gap is 0.82 eV, at a point near k = (1, 0, 0.11). Spin–orbit coupling, which is left out, may narrow or close this gap. In our tests on 202 insulators with thallium, pooled over methods from PBE and r²SCAN to hybrids and G₀W₀, it took 0.15 eV off the gap in the median, and up to 1.0. Here k is in the reciprocal axes of the conventional cell."]}, "run_times": {"this_calculation": ["r²SCAN+D4 single point (8 atoms, 32 k-points, spin-polarised): 6 s on 4 vCPUs (AMD EPYC).", "r²SCAN+D4 relaxation, 2 runs (8 atoms): 10 s (192 k-points, 4 steps) and 11 s (96 k-points, 6 steps) on 4 vCPUs (AMD EPYC).", "r²SCAN+D4 single point with band energies, 4 runs (8 atoms, 96 k-points): from 6 s (bands at 15 k-points) to 9 s (bands at 59 k-points) on 4 vCPUs (AMD EPYC), summing to 28 s.", "Together these used 3.7 vCPU-minutes."]}}